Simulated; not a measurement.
{"formula": "Tl3Pa2PuTe6", "space_group": "C2/m", "property": "magnetic ground state among collinear orders", "method": {"name": "r²SCAN+rVV10", "program": "dft", "known_error": "On compounds of Ce, Yb and the actinides in our tests, it told rightly whether a magnet has a net moment or is an antiferromagnet in 29 of 41, and gave moments to 30 of 43 that have no magnetic order."}, "notes": ["The moments are spins alone, and a site's is that within a sphere whose radius is about 0.4 of its atom's shortest bond.", "A label such as Te1 counts that element's sites, in the structure's order.", "The values with spin–orbit coupling rest on a further run, with no atom moved and the spins started along c. All the others leave it out. A small change in an actinide's spin doesn't show that the coupling matters little.", "Few compounds of Pa have been made, so a missing competing phase is likelier than usual.", "A partly filled 5f shell has several states in r²SCAN, and a calculation can end in one that is up to 0.1 eV per atom above the lowest, with another gap and another ranking of the magnetic orders. In our tests, r²SCAN's volumes for metals with moments on uranium, plutonium or americium ran from 6% too small to 15% too large.", "The moments on protactinium and plutonium are the spins alone, without the orbital moment, which opposes the spin and is usually as large or larger. The real moments on protactinium and plutonium, and their order, may be quite different, and in many such metals they vanish. With five 5f electrons plutonium's real moment is about 1 μB at most, and with six it is zero, so a larger spin here doesn't mean a larger real moment."], "caution": "Some of these results are doubtful; see the notes after them.", "structure": {"cell": {"a": 7.578, "b": 13.142, "c": 8.7, "beta": 106.91}, "sites": [["Tl", "2a", 0, 0, 0], ["Tl", "4g", 0, 0.3357, 0], ["Pa", "4h", 0, 0.1677, 0.5], ["Pu", "2d", 0, 0.5, 0.5], ["Te", "4i", 0.2333, 0, 0.7203], ["Te", "8j", 0.2446, 0.3305, 0.7236]], "relaxed_in": "r²SCAN+rVV10", "starting_structure": "a calculated one from the Alexandria database"}, "values": {"magnetic_order": "antiferromagnetic", "kind_of_order_is_decided_in_this_method": false, "net_moment_μB_per_formula_unit": 0.0, "site_moments_μB": {"Pa": [1.33, -1.33], "Pu": [5.29, -5.29], "Te1": [0.04, -0.04], "Te2": [0.05, -0.05]}, "with_spin_orbit": {"sizes_of_spin_moments_μB": {"Pa": 1.21, "Pu": 5.07}}, "without_it_on_the_same_k_points": {"sizes_of_spin_moments_μB": {"Pa": 1.33, "Pu": 5.29}}}, "ground_state": {"method": "r²SCAN+rVV10", "program": "dft", "energy_above_hull_meV_per_atom": 27}, "notes_on_the_results": {"notes": ["By their coarse meshes of k-points, the list's energies can be several meV off.", "The magnetic order is undecided, since the lowest states are too close to rank with confidence. One of them has a net moment of 9.0 μB per formula unit, and the values are for another. Spins are parallel out to 7.58 Å, and opposed in all of the Pa–Pa pairs at 8.70 Å and in all of the Pu–Pu pairs at 8.70 Å. The spins form alternating (001) layers, 8.3 Å apart.", "This is the lowest state found from 14 collinear starts. The list's distances and energies, per Pa or Pu atom, are from rougher runs with fewer k-points, on the structure relaxed from parallel spins. With the full k-points, and relaxed only where that promised a gain, this state lies 0.6 meV per Pa or Pu atom below parallel spins. Relaxing this order promised next to no gain, so its structure is the one to which the parallel start relaxed. The order that is lowest in the list ends 0.3 meV per Pa or Pu atom above this one. The list leaves out further states, from +60 up.", "In r²SCAN+rVV10, a gap as narrow as this crystal's is often half the real one, or less."]}}